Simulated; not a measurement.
{"formula": "Mg2InNbO6", "space_group": "R3", "property": "infrared spectrum", "method": {"name": "r²SCAN, from the harmonic vibrations at Γ and the Born charges", "program": "dft", "known_error": "In our tests of r²SCAN on 200 measured infrared and Raman lines of 41 crystals, half of the frequencies were within 1.6% and nine in ten within 7%, soft ones worst, but no intensity was compared with a measurement."}, "notes": ["By symmetry, the optical modes are 9A + 9E, seen in both Raman and infrared spectra.", "Only a few kinds of bond are examined in naming a mode's motion, so it may also stretch others.", "The lines are at their harmonic, transverse frequencies. Stability away from Γ wasn't calculated. Intensities are areas, averaged over directions and for a mole of the formula as it's written. A relative one has the largest as 100. Brackets give the direction of the field that is absorbed. Only the main shares of the kinetic energy are given.", "The remaining notes are on the crystal's structure and ground state.", "In a wide-gap oxide of Ti, V, Nb, Ta, Mo or W, the gap in r²SCAN is typically 0 to 15% below the measured edge of absorption, by our tests."], "structure": {"cell": {"a": 5.243, "c": 14.12}, "sites": [["Mg", "3a", 0, 0, 0], ["Mg", "3a", 0, 0, 0.4976], ["In", "3a", 0, 0, 0.7128], ["Nb", "3a", 0, 0, 0.207], ["O", "9b", 0.01, 0.7148, 0.1064], ["O", "9b", 0.0275, 0.3426, 0.2678]], "relaxed_in": "r²SCAN", "starting_structure": "a calculated one from the Alexandria database"}, "values": {"infrared_active_lines": 18, "strongest_line_cm-1": 456, "its_intensity_km_per_mol": 2082, "total_intensity_km_per_mol": 9813, "highest_polar_longitudinal_frequency_cm-1": 771, "lines": [{"frequency_cm-1": 168, "symmetry": "A (∥ c)", "relative_intensity": 10, "raman_active": true, "kinetic_energy": "In 57%, O 20%"}, {"frequency_cm-1": 200, "symmetry": "E (⊥ c)", "relative_intensity": 13, "raman_active": true, "kinetic_energy": "In 54%, Nb 24%, O 19%"}, {"frequency_cm-1": 227, "symmetry": "A (∥ c)", "relative_intensity": 28, "raman_active": true, "kinetic_energy": "Mg 47%, Nb 28%, O 22%"}, {"frequency_cm-1": 253, "symmetry": "E (⊥ c)", "relative_intensity": 46, "raman_active": true, "kinetic_energy": "O 59%, Mg 23%, Nb 18%"}, {"frequency_cm-1": 282, "symmetry": "E (⊥ c)", "relative_intensity": 2, "raman_active": true, "kinetic_energy": "O 89%"}, {"frequency_cm-1": 296, "symmetry": "E (⊥ c)", "relative_intensity": 0, "raman_active": true, "kinetic_energy": "Mg 44%, O 39%"}, {"frequency_cm-1": 308, "symmetry": "A (∥ c)", "relative_intensity": 47, "raman_active": true, "kinetic_energy": "Mg 59%, O 39%", "motion": "stretches Mg–O"}, {"frequency_cm-1": 353, "symmetry": "E (⊥ c)", "relative_intensity": 39, "raman_active": true, "kinetic_energy": "Mg 55%, O 38%", "motion": "stretches Mg–O"}, {"frequency_cm-1": 363, "symmetry": "A (∥ c)", "relative_intensity": 0, "raman_active": true, "kinetic_energy": "Mg 48%, O 32%, Nb 18%", "motion": "stretches Mg–O"}, {"frequency_cm-1": 391, "symmetry": "A (∥ c)", "relative_intensity": 4, "raman_active": true, "kinetic_energy": "O 85%"}, {"frequency_cm-1": 410, "symmetry": "E (⊥ c)", "relative_intensity": 44, "raman_active": true, "kinetic_energy": "O 62%, Mg 35%", "motion": "stretches Mg–O"}, {"frequency_cm-1": 432, "symmetry": "A (∥ c)", "relative_intensity": 2, "raman_active": true, "kinetic_energy": "O 88%", "motion": "stretches Mg–O"}, {"frequency_cm-1": 456, "symmetry": "E (⊥ c)", "relative_intensity": 100, "raman_active": true, "kinetic_energy": "O 82%, Mg 16%", "motion": "stretches Mg–O"}, {"frequency_cm-1": 536, "symmetry": "A (∥ c)", "relative_intensity": 21, "raman_active": true, "kinetic_energy": "O 92%", "motion": "stretches Mg–O"}, {"frequency_cm-1": 554, "symmetry": "E (⊥ c)", "relative_intensity": 42, "raman_active": true, "kinetic_energy": "O 90%", "motion": "stretches Nb–O"}, {"frequency_cm-1": 564, "symmetry": "A (∥ c)", "relative_intensity": 35, "raman_active": true, "kinetic_energy": "O 95%", "motion": "stretches Nb–O"}, {"frequency_cm-1": 609, "symmetry": "E (⊥ c)", "relative_intensity": 36, "raman_active": true, "kinetic_energy": "O 95%", "motion": "stretches Nb–O and Mg–O"}, {"frequency_cm-1": 752, "symmetry": "A (∥ c)", "relative_intensity": 2, "raman_active": true, "kinetic_energy": "O 100%", "motion": "stretches Nb–O"}]}, "ground_state": {"method": "r²SCAN", "program": "dft", "energy_above_hull_meV_per_atom": 26, "magnetic_order": "none"}, "notes_on_the_results": {"notes": ["The Born charges, as means over directions and each element's atoms, are 2.10 for Mg, 3.74 for In, 6.16 for Nb and −2.35 for O. A line's dipole needn't follow from the mean Born charges, since their principal values run from 1.56 to 2.42 for Mg and from −4.02 to −1.48 for O."]}, "run_times": {"this_property": ["r²SCAN DFPT Γ-point phonons, permittivity and Born charges with their ground state (10 atoms, 98 k-points, further k-points of its own for the field's response): 18 s on 16 vCPUs (AMD EPYC)."]}}